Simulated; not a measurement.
{"formula": "CH4LiO3P", "space_group": "P2_1/c", "property": "electric field gradients and quadrupole couplings", "method": {"name": "r²SCAN+rVV10", "program": "dft", "known_error": "In our tests on 74 crystals, 83 quadrupole couplings of various elements lay typically 10% from the measured ones, and within 25% four times in five, though small ones can be far off."}, "notes": ["The gradients are for atoms at rest. Vzz is the tensor's principal value of largest size. A coupling is the size of eQVzz/h, for the isotope's tabulated quadrupole moment Q (Stone, IAEA, INDC(NDS)-0833, 2021). A site's number counts its element's sites in the structure's order.", "Our tests had no ²H. Where water or a CH₃, NH₃ or NH₄ group turns, a measured coupling is an average, and can be far smaller.", "The remaining notes are on the crystal's structure and ground state.", "The gap in r²SCAN+rVV10 is typically 20 to 30% too narrow, by our tests."], "values": {"sites": {"Li": {"Vzz_1e21_V_per_m2": 0.103, "asymmetry": 0.29, "Vzz_axis": "at 86° to its shortest bond (to O)", "isotope": "7Li", "quadrupole_coupling_size_MHz": 0.1, "highest_NQR_line_MHz": 0.051}, "H1": {"Vzz_1e21_V_per_m2": 2.76, "asymmetry": 0.11, "isotope": "2H", "quadrupole_coupling_size_MHz": 0.191, "highest_NQR_line_MHz": 0.148}, "H2": {"Vzz_1e21_V_per_m2": 2.7, "asymmetry": 0.0, "isotope": "2H", "quadrupole_coupling_size_MHz": 0.187, "highest_NQR_line_MHz": 0.14}, "H3": {"Vzz_1e21_V_per_m2": 2.83, "asymmetry": 0.01, "isotope": "2H", "quadrupole_coupling_size_MHz": 0.195, "highest_NQR_line_MHz": 0.147}, "H4": {"Vzz_1e21_V_per_m2": 2.85, "asymmetry": 0.0, "isotope": "2H", "quadrupole_coupling_size_MHz": 0.197, "highest_NQR_line_MHz": 0.148}, "C": {"Vzz_1e21_V_per_m2": -0.35, "asymmetry": 0.1}, "P": {"Vzz_1e21_V_per_m2": 3.94, "asymmetry": 0.6}, "O1": {"Vzz_1e21_V_per_m2": 7.88, "asymmetry": 0.18, "isotope": "17O", "quadrupole_coupling_size_MHz": 4.88, "highest_NQR_line_MHz": 1.45}, "O2": {"Vzz_1e21_V_per_m2": 7.98, "asymmetry": 0.11, "isotope": "17O", "quadrupole_coupling_size_MHz": 4.94, "highest_NQR_line_MHz": 1.48}, "O3": {"Vzz_1e21_V_per_m2": 11.6, "asymmetry": 0.73, "isotope": "17O", "quadrupole_coupling_size_MHz": 7.19, "highest_NQR_line_MHz": 1.99}}}, "structure": {"cell": {"a": 9.185, "b": 4.577, "c": 9.256, "beta": 96.82}, "sites": [["Li", "4e", 0.0062, 0.0949, 0.1405], ["H", "4e", 0.2244, 0.6734, 0.538], ["H", "4e", 0.3368, 0.1298, 0.7691], ["H", "4e", 0.4085, 0.0107, 0.2973], ["H", "4e", 0.4489, 0.221, 0.9339], ["C", "4e", 0.3648, 0.1995, 0.35], ["P", "4e", 0.2044, 0.0953, 0.429], ["O", "4e", 0.0962, 0.5586, 0.8189], ["O", "4e", 0.1415, 0.1329, 0.9945], ["O", "4e", 0.2595, 0.6219, 0.057]], "relaxed_in": "r²SCAN+rVV10", "starting_structure": "a measured one from the Crystallography Open Database"}, "ground_state": {"method": "r²SCAN+rVV10", "program": "dft", "energy_above_hull_meV_per_atom": 27, "magnetic_order": "none"}, "run_times": {"this_property": ["r²SCAN+rVV10 single point with electric field gradients (40 atoms, 96 k-points): 11 s on 16 vCPUs (AMD EPYC)."]}}